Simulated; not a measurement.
{"formula": "ErFeO3", "space_group": "Pnma", "property": "band gap and magnetic moments under pressure", "method": {"name": "r²SCAN+U (U = 2.5 eV on Fe), from cells of slightly less and more volume with the shape and atoms relaxed, at 0 K", "program": "our DFT code", "known_error": "In our tests of r²SCAN on nine mostly stiff crystals without moments, the gap's dE/d ln V was on average 1.0 eV from the measured one and its dE/dP 7 meV per GPa, though a soft crystal's error per GPa can be many times that, and those tests say nothing of a magnet's slopes; none of those tests used our PAW files with 4f in the core."}, "notes": ["The remaining notes are on the crystal's structure and ground state.", "Er is calculated as trivalent, with its 4f electrons held in the core, so their moment and levels are left out. Its PAW file is pslibrary's, regenerated with an added f projector that was set by agreement with VASP.", "In our tests on oxides, the gap in r²SCAN with a U missed measured ones by 0.5 eV on average, and was about as often too wide as too narrow.", "r²SCAN+U can choose the wrong magnetic order, or give one to a crystal that really has none."], "caution": "Some of these results are doubtful; see the notes after them.", "values": {"gap_slope_with_pressure_meV_per_GPa": null, "gap_slope_with_log_volume_eV": null, "least_direct_gap_slope_with_log_volume_eV": null, "log_moment_slope_with_log_volume": 0.12, "hydrostatic_bulk_modulus_GPa": 198}, "structure": {"cell": {"a": 5.575, "b": 7.587, "c": 5.23}, "sites": [["Er", "4c", 0.0716, 0.25, 0.4789], ["Fe", "4a", 0, 0, 0], ["O", "4c", 0.4555, 0.25, 0.6194], ["O", "8d", 0.1941, 0.561, 0.6907]], "relaxed_in": "r²SCAN+U (U = 2.5 eV on Fe)", "starting_structure": "a measured one from the Crystallography Open Database"}, "ground_state": {"method": "r²SCAN+U", "program": "our DFT code", "energy_above_hull_meV_per_atom": 0, "band_gap_eV": 2.7, "magnetic_order_without_4f_moments": "antiferromagnetic"}, "notes_on_the_results": {"notes": ["With 2% less and more volume (steps of 0.02 in ln V), and the shape and atoms relaxed, in the same magnetic order, the pressure changes by +4.13 and −3.79 GPa, which is a bulk modulus of 198 GPa. Each 1% of volume changes a by 0.23%, b by 0.43% and c by 0.34%.", "The r²SCAN+U gap changes by −17 meV when squeezed and by +8 meV when stretched. Those make no single slope. The squeezed side alone gives a dE/d ln V of 0.85 eV and the stretched side 0.41, and neither counts as a result.", "The least direct gap changes by −17 meV when squeezed and by +8 meV when stretched. Those make no single slope. The squeezed side alone gives a dE/d ln V of 0.85 eV and the stretched side 0.41, and neither counts as a result.", "The integral of the spin density's size, which is 0.89 μB per atom, changes by −0.26% when squeezed and by +0.24% when stretched, so d ln m/d ln V is 0.12."]}, "run_times": {"this_property": ["Our DFT code, r²SCAN+U relaxation in a fixed cell, 8 runs (20 atoms, 200 k-points, spin-polarised): from 19 s (1 step) to 59 s (4 steps) on 16 vCPUs (AMD EPYC), summing to 5.5 min.", "Our DFT code, r²SCAN+U single point with band energies, 3 runs (20 atoms, 200 k-points, bands at 75 k-points, spin-polarised): 25 to 26 s each on 16 vCPUs (AMD EPYC), summing to 77 s.", "Together these used 1.8 vCPU-hours."]}}